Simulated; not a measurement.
{"material": "rutile TiO₂ with 2 Sc for Ti and 1 Mo for Ti in 8 formula units, in the lowest arrangement found, stress-free", "wanted": "its energy against competing phases", "series": ["rutile TiO₂ with 2 Sc for Ti in 8 formula units, made neutral, in the lowest arrangement found, stress-free: what makes it neutral changes", "rutile TiO₂ with 2 M for Ti and 1 Mo for Ti in 8 formula units, in the lowest arrangement found, stress-free: M changes", "rutile TiO₂ with n times 2 Sc for Ti and 1 Mo for Ti, in the lowest arrangement found, stress-free: the share changes", "rutile TiO₂ with 2 Sc for Ti and 1 M for Ti in 8 formula units, in the lowest arrangement found, stress-free: M changes"], "method": "Plane-wave PAW DFT in VASP 6.6.1 (a patched build, r10), at 0 K and without spin, in a neutral periodic cell, Ti₅Sc₂MoO₁₆. It has a cutoff of 600 eV, mostly the GW potentials, a correction for Pulay stress, and 16 k-points, moved a quarter of a step off Γ. The learned potential PET-MAD relaxed all 12 distinct arrangements of the added and missing atoms. It then searched for distortions from 202 shaken starts, and PBEsol relaxed its lowest 2 minima and went on from the lowest. The arrangements had two searches, of which the second and longer favoured symmetric ones, and replaced the first only if PBEsol put it 3 meV per formula unit lower. As the cell repeats, its added Mo and Sc atoms form endless rows of sites under 4.7 Å apart. Each functional relaxed the atoms and the lattice itself, and went on downhill wherever a vibration at Γ was unstable, alone or with a strain, whose stiffness was taken from the learned potential. So only distortions with this cell's period were tried. Each other phase has its own search and relaxations, in a cell and on a k-mesh of its own. The α-PbO₂-type cell had no test of its vibrations in DFT. HSE06's energies are for the r²SCAN+rVV10 structures, as PBEsol's on a fine k-mesh plus the hybrid's change from it on a coarse one.", "definitions": "A formula unit is that of the undoped host, TiO₂, with its share of any added or missing atoms. Energies have no zero-point or thermal part, and no surfaces. A cell's framework is the bonds of the cations on Ti's sites, up to 1.3 times each one's mean length. The cell counts as its phase while it keeps most of the ideal framework's bonds, gains few others, and keeps roughly its shape, so it may be tilted, distorted, or rebuilt around a dopant. Coordinations are Hoppe's effective ones.", "known_errors": ["Against measurements, where the first method is judged by marks that were set beforehand.", "The enthalpy from undoped rutile to anatase, brookite and α-PbO₂-type TiO₂, in r²SCAN+rVV10, PBEsol, the LDA and HSE06: 3 changes are off by 169%, 287%, 240% and 305% of their mean size (mark 50%); the sign is right in 0, 0, 0 and 0 of 3 (mark 100%). That misses.", "Every method here puts undoped anatase, brookite and α-PbO₂-type TiO₂ below rutile, though all three are measured to lie above it.", "In four cases, finer k-meshes moved these energies by up to 1.5 meV per formula unit (6% of that difference), and HSE06's by up to 4 meV (1% of that one).", "A doped cell is one arrangement, and not an average over them. So the arrangement, and the cell's shape, can decide the sign of a change, and of a trend with the share.", "The learned potential slightly favours polar forms. Of the first 135 cells that were searched again from another seed, two ended lower, by 1 and 4 meV per formula unit. "], "the anatase phase's energy over the rutile one's, in meV per formula unit": {"r²SCAN+rVV10": 27.5, "PBEsol": -33.5, "LDA": -19.1, "HSE06": -43.5, "methods_agree_on_the_sign": "no"}, "the α-PbO₂-type phase's energy over the rutile one's, in meV per formula unit": {"r²SCAN+rVV10": -55.9, "PBEsol": -45.9, "LDA": -64.4, "HSE06": -25.2, "methods_agree_on_the_sign": "yes"}, "changes": {"from": "rutile TiO₂, stress-free", "the anatase phase's energy over the rutile one's, in meV per formula unit": {"r²SCAN+rVV10": 31.8, "PBEsol": 29.3, "LDA": 15.5, "HSE06": 47.8, "methods_agree_on_the_sign": "yes"}, "the α-PbO₂-type phase's energy over the rutile one's, in meV per formula unit": {"r²SCAN+rVV10": -29.3, "PBEsol": -23.5, "LDA": -35.9, "HSE06": -19.0, "methods_agree_on_the_sign": "yes"}}, "each_phase_in_r²SCAN+rVV10": {"rutile": {"space_group": "Imm2", "a_b_c_A": [4.666, 4.666, 3.04], "volume_per_formula_unit_A3": 33.06, "mean_bond_A_and_coordination": {"Ti": [1.927, 5.3], "Mo": [1.835, 4.4], "Sc": [2.086, 5.9]}, "framework's_bonds": {"ideal": 48, "lost": 0, "new": 0}, "largest_shift_from_an_ideal_site_A": 0.32, "HSE06_gap_eV": 3.39}, "anatase": {"space_group": "Cm", "a_b_c_A": [3.821, 3.814, 9.813], "volume_per_formula_unit_A3": 35.75, "mean_bond_A_and_coordination": {"Ti": [1.947, 5.8], "Sc": [2.066, 5.9], "Mo": [1.896, 5.8]}, "framework's_bonds": {"ideal": 48, "lost": 0, "new": 0}, "largest_shift_from_an_ideal_site_A": 0.16, "HSE06_gap_eV": 3.29}, "α-PbO₂-type": {"space_group": "P1", "a_b_c_A": [4.635, 5.559, 4.961], "volume_per_formula_unit_A3": 31.95, "mean_bond_A_and_coordination": {"Ti": [1.93, 5.3], "Mo": [1.873, 5.1], "Sc": [2.101, 5.7]}, "framework's_bonds": {"ideal": 48, "lost": 0, "new": 0}, "largest_shift_from_an_ideal_site_A": 0.28, "HSE06_gap_eV": 3.58}}, "run_times": ["a search with the learned potential PET-MAD, 3 runs (24 atoms): 67 to 119 s each on 16 vCPUs (AMD EPYC).", "a search with the learned potential PET-MAD, 3 runs (24 atoms): 127 to 183 s each on 32 vCPUs (AMD EPYC).", "PBEsol relaxation in VASP, 14 runs (24 atoms): 74 to 390 s each on 16 vCPUs (AMD EPYC, Intel Xeon).", "PBEsol forces on displaced atoms in VASP, 8 runs (24 atoms): 765 to 1,329 s each on 16 vCPUs (AMD EPYC, Intel Xeon).", "r²SCAN+rVV10 relaxation in VASP, 3 runs (24 atoms): 382 to 1,035 s each on 16 vCPUs (AMD EPYC, Intel Xeon).", "PBEsol permittivity and Born charges by perturbation theory in VASP, 3 runs (24 atoms): 481 to 1,410 s each on 16 vCPUs (AMD EPYC, Intel Xeon).", "r²SCAN+rVV10 forces on displaced atoms in VASP, 7 runs (24 atoms): 654 to 1,237 s each on 16 vCPUs (AMD EPYC).", "r²SCAN+rVV10 relaxation under constant forces in VASP, 2 runs (24 atoms): 1,596 to 2,025 s each on 16 vCPUs (AMD EPYC).", "r²SCAN+rVV10 levels on a fine mesh in VASP (24 atoms): 453 s on 16 vCPUs (Intel Xeon).", "PBEsol relaxation under constant forces in VASP, 2 runs (24 atoms): 220 to 334 s each on 16 vCPUs (AMD EPYC, Intel Xeon).", "PBEsol levels on a fine mesh in VASP, 4 runs (24 atoms): 226 to 451 s each on 16 vCPUs (AMD EPYC, Intel Xeon).", "LDA relaxation in VASP, 3 runs (24 atoms): 71 to 334 s each on 16 vCPUs (AMD EPYC, Intel Xeon).", "LDA forces on displaced atoms in VASP, 4 runs (24 atoms): 222 to 1,156 s each on 16 vCPUs (AMD EPYC, Intel Xeon).", "LDA permittivity and Born charges by perturbation theory in VASP (24 atoms): 1,071 s on 16 vCPUs (AMD EPYC).", "LDA relaxation under constant forces in VASP, 2 runs (24 atoms): 314 to 330 s each on 16 vCPUs (AMD EPYC, Intel Xeon).", "LDA levels on a fine mesh in VASP (24 atoms): 299 s on 16 vCPUs (AMD EPYC).", "HSE06 single point in VASP, 3 runs (24 atoms): 560 to 716 s each on 32 vCPUs (AMD EPYC).", "dielectric-dependent hybrid single point in VASP (24 atoms): 484 s on 32 vCPUs (Intel Xeon)."]}